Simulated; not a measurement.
{"formula": "RbBi(SO4)2", "space_group": "R-3", "property": "refractive index and optical absorption", "method": {"name": "r²SCAN with spin–orbit coupling, by independent particles, with the shift that would give HSE06's gap without the coupling, and without excitons, local fields or phonons", "program": "dft", "known_error": "In our tests it missed 15 measured gaps of compounds of Tl, Pb or Bi by 0.4 eV on average, mostly too low, and eight refractive indices were 4% too high."}, "notes": ["Each transition is smeared by 0.1 eV, which limits how well an onset is placed.", "The remaining notes are on the crystal's structure and ground state.", "With spin–orbit coupling a gap in r²SCAN is usually too narrow, so it needn't be nearer the real one than the gap without."], "values": {"refractive_index_at_long_wavelengths": 1.75, "electronic_permittivity": 3.05, "refractive_index_at_589_nm": 1.78, "refractive_index_at_589_nm_by_polarisation": {"across c": 1.77, "along c": 1.79}, "birefringence_at_long_wavelengths": 0.019, "birefringence_at_589_nm": 0.021, "abbe_number": 30, "onset_of_direct_absorption_at_1_per_μm_eV": 4.73, "onset_above_band_gap_eV": 0.07, "onset_of_direct_absorption_at_10_per_μm_eV": 4.73, "direct_absorption_at_589_nm_per_μm": 0, "efficiency_of_an_ideal_solar_cell_0.5_μm_thick_by_direct_absorption_percent": 0.0}, "structure": {"cell": {"a": 5.11, "c": 24.616}, "sites": [["Rb", "3a", 0, 0, 0], ["Bi", "3b", 0, 0, 0.5], ["S", "6c", 0, 0, 0.2451], ["O", "6c", 0, 0, 0.3039], ["O", "18f", -0.0076, 0.2703, 0.2237]], "relaxed_in": "r²SCAN", "starting_structure": "a calculated one, made by putting other elements into a structure from the Materials Project or the Crystallography Open Database and relaxing it with the learned potential PET-OMat"}, "ground_state": {"method": "r²SCAN", "program": "dft", "energy_above_hull_meV_per_atom": 0, "magnetic_order": "none"}, "notes_on_the_results": {"notes": ["Every transition is moved up by 0.89 eV, which without the coupling would make the least direct gap 6.08 eV, as in HSE06. The coupling narrows r²SCAN's least direct gap by 1.35 eV, to 3.84 eV, which the shift makes 4.73 eV. It narrows r²SCAN's band gap by 1.35 eV, and the same change turns the 6.01 eV in HSE06 into 4.66 eV.", "Up to 12 eV, the mean ε₂, smoothed by 0.1 eV, has 5 peaks, of which the lowest in energy and the most prominent are 3.1 at 4.8 eV, 4.1 at 7.3 eV, 2.9 at 9.2 eV and 3.0 at 11.2 eV.", "Without the coupling, by the same functional and shift, absorption would reach 1 per μm at 6.08 eV, which is 0.07 eV above its band gap of 6.01 eV; the index at 589 nm would be 1.74; the Abbe number would be 41.1; a film's efficiency would be 0.0%.", "The remaining notes are on the crystal's structure and ground state.", "Without spin–orbit coupling, a wide gap in r²SCAN of an oxide of Bi is typically within about 10% of the measured edge of absorption."]}, "run_times": {"this_property": ["r²SCAN single point (12 atoms, 49 k-points): 5 s on 4 vCPUs (AMD EPYC).", "HSE06 single point with band energies (12 atoms, 32 k-points, bands at 3 k-points): 14 s on 16 vCPUs (AMD EPYC).", "r²SCAN+SOC single point with band energies (12 atoms, 49 k-points, with a search for the band edges over many further k-points): 7 s on 16 vCPUs (AMD EPYC).", "r²SCAN+SOC single point with independent-particle optics (12 atoms, 196 k-points, 5,292-point k-mesh for the optics, 162 bands): 10 min on 16 vCPUs (AMD EPYC).", "r²SCAN single point with independent-particle optics (12 atoms, 196 k-points, 5,292-point k-mesh for the optics, 81 bands): 63 s on 16 vCPUs (AMD EPYC).", "r²SCAN single point with independent-particle optics (12 atoms, 108 k-points, 81 bands, k·p interpolation between the k-points): 24 s on 4 vCPUs (Intel Xeon).", "Together these used 3.1 vCPU-hours."]}}